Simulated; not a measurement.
{"formula": "TlScSe2", "space_group": "R-3m", "property": "phonon spectrum", "method": {"name": "harmonic phonons by finite displacements in r²SCAN+rVV10", "program": "The DFT code for the forces and phonopy 4.13 for the interpolation, with our own scripts for the force constants and sums", "known_error": "In our tests of r²SCAN on insulators without moments, the highest optical frequency at Γ, without any longitudinal shift, was typically 1.3% from the measured one (91 crystals) and the entropy at 298 K 1.2% (62), with nine in ten within about 6 and 4%, but one soft polar mode was 30% too low."}, "notes": ["The force constants are from frozen waves at 4 distinct wavevectors, on a superlattice that is at least 7 Å across.", "The LO–TO splitting is from Born charges and ε∞ found by perturbation theory with r²SCAN.", "The optical frequencies at Γ are without the shift of the longitudinal modes.", "On a superlattice under 10 Å across the displacements may be off by 5% or more, since it has few of the long waves on which they rest.", "The sums over the modes are given whether or not the crystal survives to each temperature, and leave out anharmonicity and thermal expansion.", "An instability between the calculated wavevectors could be missed, as could a weak one to a uniform strain.", "The Debye temperature is that of a Debye spectrum with the same mean frequency, and can lie far from the usual one, which rests on the sound waves.", "The dispersion's lines are in the reciprocal axes of the conventional cell, and run from Γ up to the wave that doubles the primitive cell. A point with * is interpolated, which is least sure for the lowest branches, and can make a real mode imaginary. At ζ = 0 the longitudinal modes have their shift for that direction. On a superlattice under 10 Å across, a low mode with * can be off by half or more, as one was in our test of HfVGe.", "Wavevectors q are in the reciprocal axes of the conventional cell.", "The vibrations are calculated without spin–orbit coupling, which can shift them with such heavy atoms.", "The remaining notes are on the crystal's structure and ground state.", "Without spin–orbit coupling, a narrow gap in r²SCAN+rVV10 of a compound of Sb, Te, Hg or Tl can be too wide as well as too narrow.", "With spin–orbit coupling a gap in r²SCAN+rVV10 is usually too narrow, so it needn't be nearer the real one than the gap without."], "structure": {"cell": {"a": 3.931, "c": 22.995}, "sites": [["Tl", "3a", 0, 0, 0], ["Sc", "3b", 0, 0, 0.5], ["Se", "6c", 0, 0, 0.232]], "relaxed_in": "r²SCAN+rVV10", "starting_structure": "a calculated one from the Materials Project"}, "values": {"has_imaginary_modes": false, "highest_frequency_cm-1": 296, "optical_frequencies_at_gamma_cm-1": [48, 48, 69, 131, 131, 174, 182, 182, 271], "highest_longitudinal_frequency_at_gamma_cm-1": 296, "frequencies_at_zone_boundary_cm-1": {"q = (0, 0, 3/2)": [33, 33, 46, 46, 72, 81, 127, 127, 177, 184, 184, 295], "q = (0, 1/2, 1)": [34, 37, 49, 97, 98, 129, 136, 139, 173, 174, 180, 251], "q = (1/2, 0, 1/2)": [37, 39, 54, 100, 105, 118, 124, 139, 170, 176, 183, 269]}, "dispersion_cm-1": {"(ζ, 0, 0)": {"ζ = 0": [0, 0, 0, 48, 54, 69, 131, 131, 175, 182, 267, 271], "ζ = 3/8*": [38, 39, 50, 93, 97, 122, 123, 145, 165, 178, 194, 266], "ζ = 3/4*": [33, 35, 47, 78, 79, 107, 124, 150, 166, 178, 232, 253], "ζ = 9/8*": [33, 34, 50, 59, 70, 79, 126, 136, 168, 184, 220, 278], "ζ = 3/2": [34, 37, 49, 97, 98, 129, 136, 139, 173, 174, 180, 251]}, "(ζ, ζ, 0)": {"ζ = 0": [0, 0, 0, 48, 54, 69, 131, 131, 175, 182, 267, 271], "ζ = 1/6*": [34, 39, 48, 82, 95, 113, 127, 135, 160, 181, 231, 257], "ζ = 1/4*": [36, 42, 49, 92, 121, 124, 127, 130, 162, 181, 213, 241], "ζ = 1/3*": [33, 47, 47, 97, 121, 123, 143, 143, 150, 186, 214, 218], "ζ = 1/2": [34, 37, 49, 97, 98, 129, 136, 139, 173, 174, 180, 251]}, "(0, 0, ζ)": {"ζ = 0": [0, 0, 0, 48, 48, 113, 131, 131, 175, 182, 182, 296], "ζ = 3/8*": [12, 12, 20, 48, 48, 111, 130, 130, 175, 182, 182, 296], "ζ = 3/4*": [22, 22, 40, 48, 48, 103, 129, 129, 176, 183, 183, 295], "ζ = 9/8*": [30, 30, 47, 47, 59, 92, 128, 128, 177, 183, 183, 295], "ζ = 3/2": [33, 33, 46, 46, 72, 81, 127, 127, 177, 184, 184, 295]}}, "density_of_states": {"bin_width_cm-1": 20, "percent_of_modes": [0, 14, 12, 4, 10, 5, 17, 6, 11, 8, 3, 3, 5, 2, 0]}, "mean_frequency_cm-1": 125, "mean_frequency_by_element_cm-1": {"Tl": 44, "Sc": 191, "Se": 131}, "debye_temperature_of_the_mean_frequency_K": 239, "widest_gap_cm-1": 0, "zero_point_energy_meV_per_atom": 23.2, "vibrational_free_energy_meV_per_atom": {"50 K": 22, "100 K": 15, "200 K": -13, "298 K": -52, "600 K": -214, "1000 K": -490}, "vibrational_entropy_J_per_K_mol_atoms": {"50 K": 8.0, "100 K": 18.5, "200 K": 33.2, "298 K": 42.6, "600 K": 59.7, "1000 K": 72.3}, "isochoric_heat_capacity_J_per_K_mol_atoms": {"50 K": 11.3, "100 K": 18.7, "200 K": 23.0, "298 K": 24.0, "600 K": 24.7, "1000 K": 24.9}, "isochoric_specific_heat_at_298_K_J_per_g_K": 0.236, "mean_on_site_force_constant_N_per_m": {"Tl": 27, "Sc": 106, "Se": 88}, "rms_displacement_along_one_axis_at_298_K_Å": {"Tl": 0.148, "Sc": 0.094, "Se": 0.093}, "rms_displacement_along_one_axis_at_0_K_Å": {"Tl": 0.045, "Sc": 0.048, "Se": 0.043}, "rms_displacement_by_axis_at_298_K_Å": {"Tl": {"c": 0.156, "perpendicular to c": 0.144}, "Sc": {"c": 0.104, "perpendicular to c": 0.088}, "Se": {"c": 0.099, "perpendicular to c": 0.09}}}, "ground_state": {"method": "r²SCAN+rVV10", "program": "dft", "energy_above_hull_meV_per_atom": 0, "magnetic_order": "none"}, "notes_on_the_results": {"notes": ["The zone's boundary is listed only where a wave doubles the cell. The softest mode there has 99% of its kinetic energy on Tl, and moves the atoms mostly perpendicular to c. Tl moves furthest.", "The spectrum has no gap wider than 6 cm⁻¹."]}, "run_times": {"this_property": ["r²SCAN+rVV10 single point (4 atoms, 648 k-points): 10 s on 4 vCPUs (AMD EPYC).", "r²SCAN+rVV10 single point, 18 runs: from 12 s (4 atoms, 648 k-points) to 25 s (8 atoms, 324 k-points) on 16 vCPUs (AMD EPYC), summing to 5.5 min.", "r²SCAN DFPT permittivity and Born charges with their ground state (4 atoms, 256 k-points, further k-points of its own for the field's response): 58 s on 4 vCPUs (AMD EPYC).", "phonopy, phonon spectrum and thermal properties from given force constants (4 atoms): 2 s on 4 vCPUs (AMD EPYC).", "phonopy, phonon density of states from given force constants (4 atoms): 2 s on 4 vCPUs (AMD EPYC).", "phonopy, phonon dispersion from given force constants (4 atoms): 2 s on 4 vCPUs (AMD EPYC).", "Together these used 93 vCPU-minutes."]}}